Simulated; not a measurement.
{"formula": "C6H2F4", "space_group": "C2/c", "property": "refractive index and optical absorption", "method": {"name": "r²SCAN+rVV10 by independent particles, moved to HSE06's gap, without excitons, local fields, phonons or spin–orbit coupling", "program": "dft", "known_error": "In our tests on three crystals of molecules or rare-gas atoms the refractive index was 6 to 9% too high, partly because their relaxed cells are denser than the measured ones."}, "notes": ["Local fields, which are strong in a molecule or a molecular ion, would lower the index most along its bonds, and can halve the birefringence.", "The onsets rest on HSE06's gap, which is too narrow in such crystals, and leave out excitons, which lower a real edge and so take back much of that error, or reverse it. In our two tests, that gap lay 0.3 and 0.4 eV above the measured edge of absorption.", "Coordinates of k are in the reciprocal axes of the conventional cell.", "The remaining notes are on the crystal's structure and ground state.", "In a crystal of molecules, the gap in r²SCAN+rVV10 was typically 35 to 45% narrower than by G₀W₀ in our tests."], "values": {"refractive_index_at_long_wavelengths": 1.68, "electronic_permittivity": 2.83, "refractive_index_at_589_nm": 1.72, "refractive_index_at_589_nm_by_polarisation": {"at 14° from a": 1.43, "along b": 1.83, "at 38° from c": 1.86}, "birefringence_at_long_wavelengths": 0.388, "birefringence_at_589_nm": 0.428, "abbe_number": 26, "onset_of_direct_absorption_at_1_per_μm_eV": 5.13, "onset_above_band_gap_eV": 0.29, "onset_of_direct_absorption_at_10_per_μm_eV": 5.29, "direct_absorption_at_589_nm_per_μm": 0, "efficiency_of_an_ideal_solar_cell_0.5_μm_thick_by_direct_absorption_percent": 0.0}, "structure": {"cell": {"a": 18.313, "b": 6.881, "c": 8.834, "beta": 113.84}, "sites": [["C", "8f", 0.0771, 0.2049, 0.2112], ["C", "8f", 0.0946, 0.3909, 0.2771], ["C", "8f", 0.1075, 0.0429, 0.3087], ["C", "8f", 0.1433, 0.4148, 0.4431], ["C", "8f", 0.1565, 0.0671, 0.4757], ["C", "8f", 0.1734, 0.2519, 0.5412], ["H", "8f", 0.0923, 0.1005, 0.7547], ["H", "8f", 0.1814, 0.0565, 0.0555], ["F", "8f", 0.0293, 0.1889, 0.0506], ["F", "8f", 0.064, 0.4539, 0.6822], ["F", "8f", 0.1607, 0.4069, 0.0066], ["F", "8f", 0.2199, 0.2795, 0.7021]], "relaxed_in": "r²SCAN+rVV10", "starting_structure": "a measured one from the Crystallography Open Database"}, "ground_state": {"method": "r²SCAN+rVV10", "program": "dft", "energy_above_hull_meV_per_atom": 332, "magnetic_order": "none"}, "notes_on_the_results": {"notes": ["Every transition is moved up by 0.85 eV, which makes the least direct gap 4.85 eV, as in HSE06. That is also its band gap, to within 0.02 eV.", "The transition across r²SCAN+rVV10's least direct gap, at a point near k = (1, 0.33, 0), is forbidden or nearly so: its Kane energy 2|p|²/m is under 0.01 eV. The first transition at that point whose mean Kane energy is 1 eV or more lies 0.46 eV higher.", "Some polarisation reaches 1 per μm at 5.11 eV, and at 5.26 eV all of them do, a spread of 0.15 eV. The first polarisation lies along b and the last at 7° from a, 90° apart.", "Up to 12 eV, the mean ε₂, smoothed by 0.1 eV, has peaks of 6.3 at 5.8 eV, 7.3 at 6.5 eV and 1.4 at 11.5 eV.", "The remaining notes are on the crystal's structure and ground state.", "Its volume ends 8% smaller than in the measured structure from which it began. The calculation leaves out thermal and zero-point expansion.", "Another structure of this formula, a measured one (COD 7212333) in space group P2_1/c, made of separate C₆H₂F₄ molecules whose atoms are bonded differently, lies 10 meV per atom below the crystal."]}, "run_times": {"this_property": ["HSE06 single point with band energies (48 atoms, 12 k-points, bands at 6 k-points): 34 s on 16 vCPUs (Intel Xeon).", "r²SCAN+rVV10 single point with independent-particle optics (48 atoms, 32 k-points, 229 bands, k·p interpolation between the k-points): 59 s on 16 vCPUs (Intel Xeon).", "r²SCAN+rVV10 single point with independent-particle optics (48 atoms, 32 k-points, 1 k-point for the optics, 74 empty bands): 30 s on 16 vCPUs (Intel Xeon).", "Together these used 33 vCPU-minutes."]}}